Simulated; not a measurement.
{"material": "amorphous SiO₂/largely crystalline HfO₂ with an oxide layer of 50% Ag and 50% Dy", "family": "dipole layers between amorphous silica and largely crystalline hafnia", "design": {"dopant": "Ag", "codopant": "Dy", "share": 50}, "added_cations_1e14_per_cm2": {"Ag": 3.63, "Dy": 3.63}, "method": "Learned potentials made this structure. NEP89 quenched the two films, and PET-MAD relaxed them, and then, with every mass set to 25 u, melted the middle of the stack at 5000 K, held it at 3200 K for 4.5 ps, cooled it to 1400 K in 9 ps and then to 100 K, and relaxed it. r²SCAN in our DFT code at 500 eV (PAW, Γ point, dipole correction) then relaxed it for up to 12 steps, towards 0.12 eV/Å. Atoms tagged 0 stayed where the potentials put them, and those tagged 2 moved as one body. The undoped stacks' and crystalline oxides' values were calculated beforehand in our DFT code, with the same PAW files. A threshold shift is the vacuum step of a blank, which is the same stack with a layer of HfO₂, less this stack's. The learned potential is poor for open 4f shells, so it melted Y in place of Dy, and only the DFT relaxation tells the two apart. There Dy is trivalent, with its 4f electrons held in the core, so their levels are left out of the gap.", "check_against_measurements": "This method missed its check: for six elements, differences between mean shifts were 0.32 V off, where 0.25 was allowed and predicting no change gives 0.44. That supports a large change's direction, and not its size. The other quantities are unchecked. No measured shift was compared for Ag. Measured with Dy alone, in other stacks: about −0.25 V from a 1 nm cap, of which an unknown share reached the interface (Van Elshocht et al., Journal of Vacuum Science and Technology B 27, 209, 2009).", "limits": "There is no silicon channel, gate metal or fixed charge, and the layer was put at the interface by hand. The potentials have no explicit long-range electrostatics. PET-MAD's energies favour large dipoles more than r²SCAN's do, so it probably exaggerates differences between layers. The slab's free faces can set its gap. The melt's height is fixed by an assumed volume for each oxide, which the added thickness mostly repeats.", "note": "This is one small glass. Its step scatters from glass to glass by 0.6 to 1.2 V, depending on the layer, so only the mean of many is a prediction. A state's shares are as our DFT code divides it among the atoms, and another division would give other shares.", "caution": "Some of these results are doubtful; see the notes after them.", "zero_of_the_shifts": "The blank only adds HfO₂ to HfO₂, which should shift nothing, yet its vacuum step lies 0.26 ± 0.05 V from that of the stack with no layer, for an unknown cause. So the zero of these shifts is unsure by about that much, and those from the blank were mostly more negative than the measured ones.", "threshold_shift_of_all_cells_V": {"mean": -0.834, "standard_error": 0.084, "cells": 120, "mean_from_the_stack_with_no_layer": -0.566}, "r2SCAN": {"vacuum_step_hafnia_less_silica_eV": -2.186, "slab_gap_eV": 2.117, "highest_filled_state_shares": {"O": 0.34, "Si": 0.02, "Hf": 0.0, "Dy": 0.01, "Ag": 0.64}, "lowest_empty_state_shares": {"O": 0.4, "Si": 0.0, "Hf": 0.6, "Dy": 0.0, "Ag": 0.0}, "threshold_shift_V": 1.27, "largest_force_left_eV_per_angstrom": 0.12, "dopants": {"Ag": {"effective_coordination_number": 3.54, "oxygen_bond_angstrom": 2.326, "share_of_its_oxygens_on_Si": 0.67, "share_of_its_oxygens_on_Hf": 0.4}, "Dy": {"effective_coordination_number": 4.77, "oxygen_bond_angstrom": 2.216, "share_of_its_oxygens_on_Si": 0.83, "share_of_its_oxygens_on_Hf": 0.22}}, "Si_O_Si_bridges": 40, "oxygens_on_one_Si": 16, "O_O_bonds": 0}, "structure_from_the_learned_potentials": {"cell_angstrom": [10.5, 10.5, 29.0], "elements": "O O O O O O O O O O Si O O Si O Si O Si Si Si O O Si O Si Si O O O O O O O O O Si Si Si Si O O O O Si Si Si Si O O O O O O Si O Si Si Si O Si Si O O O Si O O O O O O O O O Hf O O Hf O O O O Hf Hf O Hf Hf O O O O O O O Hf Hf Hf O O O Hf O O O O Hf O O O O O Hf Hf O O O O Hf O O O Hf Hf O O Hf Hf O O O Hf O Hf O O Hf Hf O Hf O Hf O O O O O O O O Dy Dy Dy O Dy Ag O O Ag Ag Ag", "tags": "1111110101100110011011001100011111101000000011001010110101000101010000002122121222221111211211111221122111122212122222112121221122222111112122111111111111111111", "positions_angstrom": [[0.803, 6.832, 12.416], [4.58, 5.973, 14.876], [9.5, 10.196, 10.977], [1.371, 0.401, 9.904], [9.946, 4.908, 11.111], [3.496, 7.957, 13.267], [4.453, 9.65, 6.804], [7.437, 2.965, 14.422], [8.537, 1.467, 6.355], [8.411, 6.971, 10.595], [3.499, 7.204, 14.688], [7.376, 3.233, 5.042], [0.946, 4.693, 7.044], [3.109, 2.086, 15.284], [5.508, 0.424, 10.745], [6.876, 3.673, 8.966], [5.668, 2.308, 6.567], [4.487, 1.547, 11.635], [1.764, 1.96, 10.249], [7.638, 4.477, 6.083], [7.58, 4.602, 10.054], [6.998, 2.096, 9.397], [7.037, 1.801, 5.828], [3.736, 7.984, 8.863], [0.903, 2.735, 13.133], [10.377, 10.287, 9.602], [4.227, 7.091, 6.456], [0.634, 2.072, 6.636], [2.06, 8.692, 6.937], [2.02, 1.978, 14.068], [2.086, 6.44, 15.162], [4.199, 5.788, 10.451], [7.672, 8.811, 12.265], [0.891, 2.219, 11.594], [10.173, 9.262, 13.379], [10.15, 5.696, 7.068], [8.952, 9.882, 12.526], [1.544, 3.213, 7.373], [5.978, 0.838, 9.214], [6.539, 0.26, 5.45], [0.088, 8.867, 8.77], [5.784, 6.479, 8.433], [7.687, 3.846, 7.581], [4.573, 2.698, 7.693], [7.218, 7.34, 11.607], [4.824, 6.97, 9.641], [0.469, 8.68, 7.188], [9.09, 5.178, 5.943], [5.862, 7.835, 10.705], [5.279, 3.87, 8.608], [3.288, 2.118, 10.712], [10.352, 9.984, 6.412], [5.333, 2.759, 12.195], [8.634, 1.904, 14.455], [9.738, 0.863, 8.542], [0.015, 5.431, 12.56], [5.798, 6.813, 6.826], [8.917, 5.538, 10.042], [4.536, 1.378, 8.649], [9.944, 0.983, 6.942], [3.575, 8.362, 7.274], [6.736, 6.306, 12.727], [6.461, 5.6, 5.996], [1.147, 4.328, 13.07], [6.073, 9.755, 6.667], [3.889, 0.459, 12.679], [9.519, 5.755, 8.561], [6.605, 8.215, 6.515], [3.15, 3.108, 7.032], [6.627, 10.364, 8.083], [1.504, 2.949, 8.961], [10.481, 7.232, 6.671], [4.617, 1.369, 22.14], [1.067, 0.525, 18.212], [1.114, 8.09, 23.53], [1.112, 9.344, 21.947], [8.314, 10.394, 18.239], [6.363, 5.505, 22.43], [10.155, 3.027, 19.1], [1.117, 6.618, 22.142], [6.363, 4.13, 23.9], [8.11, 9.346, 21.947], [9.864, 5.507, 22.43], [4.616, 2.838, 23.532], [5.915, 9.173, 14.403], [1.133, 4.345, 19.722], [9.598, 1.414, 17.926], [9.822, 5.345, 20.279], [8.114, 6.621, 22.14], [6.34, 0.618, 16.561], [4.664, 5.132, 17.996], [1.117, 4.092, 21.95], [2.575, 8.28, 19.542], [6.421, 10.246, 20.173], [5.192, 9.543, 16.126], [1.137, 9.665, 19.816], [3.029, 1.342, 18.154], [2.866, 1.691, 23.957], [2.864, 4.132, 23.908], [3.59, 0.718, 16.018], [8.268, 4.054, 19.712], [9.859, 1.692, 23.957], [2.866, 6.942, 23.958], [6.363, 4.852, 20.14], [9.592, 7.305, 16.431], [6.318, 6.486, 18.285], [2.893, 5.284, 20.345], [6.364, 9.382, 23.905], [8.114, 1.374, 22.131], [4.614, 6.62, 22.138], [2.891, 0.256, 20.261], [9.862, 0.256, 22.431], [4.421, 4.092, 19.729], [6.363, 6.939, 23.957], [9.864, 6.942, 23.956], [4.62, 9.345, 21.945], [4.611, 4.093, 21.949], [2.864, 0.256, 22.43], [7.935, 7.454, 19.142], [2.404, 2.746, 16.663], [1.113, 1.368, 22.147], [4.362, 9.083, 19.89], [4.616, 8.09, 23.53], [2.582, 2.984, 19.306], [2.864, 9.383, 23.899], [8.114, 2.84, 23.526], [6.375, 0.952, 18.421], [7.788, 2.358, 18.751], [8.114, 4.098, 21.944], [6.369, 1.689, 23.954], [8.113, 8.09, 23.531], [9.862, 4.133, 23.901], [6.366, 0.253, 22.429], [4.885, 2.297, 18.784], [0.986, 5.548, 18.124], [9.688, 6.623, 18.204], [8.354, 9.238, 19.844], [5.326, 7.446, 19.641], [1.114, 2.842, 23.534], [6.147, 7.872, 16.919], [2.865, 5.504, 22.434], [9.859, 9.383, 23.902], [9.467, 5.767, 13.742], [8.11, 5.21, 18.087], [9.854, 0.115, 20.363], [4.491, 10.216, 18.227], [4.172, 3.27, 14.941], [9.178, 1.598, 16.025], [3.541, 8.333, 15.885], [5.129, 9.212, 12.495], [3.248, 4.823, 16.294], [0.122, 7.419, 14.513], [8.322, 0.593, 13.435], [5.888, 4.208, 13.629], [2.241, 7.488, 17.516], [10.257, 8.309, 19.24], [9.97, 2.502, 13.76], [7.33, 7.179, 14.894], [2.533, 6.365, 11.418], [1.801, 9.925, 12.879]]}, "structure_after_r2SCAN": {"cell_angstrom": [10.5, 10.5, 29.0], "elements": "O O O O O O O O O O Si O O Si O Si O Si Si Si O O Si O Si Si O O O O O O O O O Si Si Si Si O O O O Si Si Si Si O O O O O O Si O Si Si Si O Si Si O O O Si O O O O O O O O O Hf O O Hf O O O O Hf Hf O Hf Hf O O O O O O O Hf Hf Hf O O O Hf O O O O Hf O O O O O Hf Hf O O O O Hf O O O Hf Hf O O Hf Hf O O O Hf O Hf O O Hf Hf O Hf O Hf O O O O O O O O Dy Dy Dy O Dy Ag O O Ag Ag Ag", "tags": "1111110101100110011011001100011111101000000011001010110101000101010000002122121222221111211211111221122111122212122222112121221122222111112122111111111111111111", "positions_angstrom": [[0.673, 6.985, 12.221], [4.382, 6.239, 14.566], [9.405, 10.28, 10.884], [1.354, 0.374, 9.937], [9.863, 4.941, 11.086], [3.311, 8.22, 12.97], [4.453, 9.65, 6.804], [7.194, 3.216, 14.155], [8.537, 1.467, 6.355], [8.397, 7.056, 10.514], [3.306, 7.469, 14.393], [7.376, 3.233, 5.042], [0.946, 4.693, 7.044], [2.886, 2.29, 14.935], [5.485, 0.476, 10.74], [6.876, 3.673, 8.966], [5.668, 2.308, 6.567], [4.514, 1.674, 11.604], [1.7, 1.954, 10.227], [7.638, 4.477, 6.083], [7.523, 4.662, 10.038], [7.006, 2.094, 9.384], [7.037, 1.801, 5.828], [3.736, 7.984, 8.863], [0.684, 2.887, 12.927], [10.362, 10.286, 9.582], [4.227, 7.091, 6.456], [0.634, 2.072, 6.636], [2.06, 8.692, 6.937], [1.744, 2.007, 13.81], [1.906, 6.689, 14.865], [4.292, 5.883, 10.572], [7.619, 8.95, 12.171], [0.682, 2.334, 11.418], [10.073, 9.555, 13.306], [10.15, 5.696, 7.068], [8.838, 10.078, 12.418], [1.544, 3.213, 7.373], [5.978, 0.838, 9.214], [6.539, 0.26, 5.45], [0.088, 8.867, 8.77], [5.784, 6.479, 8.433], [7.687, 3.846, 7.581], [4.573, 2.698, 7.693], [7.207, 7.492, 11.493], [4.845, 7.01, 9.636], [0.469, 8.68, 7.188], [9.09, 5.178, 5.943], [5.884, 7.982, 10.563], [5.279, 3.87, 8.608], [3.192, 2.075, 10.767], [10.352, 9.984, 6.412], [5.363, 2.972, 11.863], [8.392, 2.166, 14.194], [9.738, 0.863, 8.542], [-0.043, 5.562, 12.474], [5.798, 6.813, 6.826], [8.862, 5.589, 10.015], [4.536, 1.378, 8.649], [9.944, 0.983, 6.942], [3.575, 8.362, 7.274], [6.672, 6.484, 12.607], [6.461, 5.6, 5.996], [1.095, 4.45, 12.966], [6.073, 9.755, 6.667], [4.063, 0.696, 12.813], [9.519, 5.755, 8.561], [6.605, 8.215, 6.515], [3.15, 3.108, 7.032], [6.627, 10.364, 8.083], [1.504, 2.949, 8.961], [10.481, 7.232, 6.671], [4.323, 1.745, 21.74], [0.799, 0.838, 17.841], [0.821, 8.466, 23.13], [0.818, 9.72, 21.547], [7.995, 10.7, 17.852], [6.07, 5.881, 22.029], [9.873, 3.387, 18.728], [0.823, 6.994, 21.742], [6.069, 4.506, 23.5], [7.817, 9.722, 21.547], [9.57, 5.883, 22.03], [4.322, 3.214, 23.131], [5.832, 9.26, 14.221], [0.848, 4.705, 19.324], [9.338, 1.709, 17.643], [9.534, 5.704, 19.892], [7.82, 6.997, 21.74], [6.057, 0.992, 16.176], [4.362, 5.473, 17.623], [0.824, 4.468, 21.55], [2.299, 8.614, 19.255], [6.134, 10.595, 19.81], [4.937, 9.88, 15.786], [0.851, 9.992, 19.425], [2.764, 1.657, 17.803], [2.572, 2.066, 23.557], [2.57, 4.507, 23.508], [3.341, 0.965, 15.744], [7.985, 4.392, 19.323], [9.566, 2.068, 23.557], [2.572, 7.318, 23.558], [6.073, 5.193, 19.76], [9.228, 7.646, 16.097], [6.017, 6.812, 17.976], [2.6, 5.643, 19.953], [6.07, 9.758, 23.505], [7.821, 1.75, 21.731], [4.321, 6.996, 21.738], [2.602, 0.616, 19.868], [9.568, 0.632, 22.03], [4.122, 4.432, 19.336], [6.069, 7.315, 23.557], [9.57, 7.318, 23.556], [4.327, 9.721, 21.545], [4.318, 4.469, 21.549], [2.57, 0.632, 22.03], [7.649, 7.764, 18.831], [2.166, 3.008, 16.281], [0.82, 1.744, 21.747], [4.108, 9.407, 19.516], [4.322, 8.466, 23.129], [2.293, 3.352, 18.898], [2.571, 9.759, 23.499], [7.82, 3.216, 23.126], [6.095, 1.296, 18.037], [7.518, 2.667, 18.442], [7.821, 4.474, 21.544], [6.075, 2.065, 23.554], [7.82, 8.466, 23.131], [9.569, 4.509, 23.501], [6.073, 0.629, 22.029], [4.604, 2.64, 18.416], [0.689, 5.921, 17.749], [9.385, 6.96, 17.86], [8.054, 9.575, 19.453], [5.042, 7.749, 19.368], [0.82, 3.217, 23.134], [5.799, 8.28, 16.751], [2.571, 5.879, 22.034], [9.566, 9.759, 23.502], [9.428, 5.909, 13.66], [7.814, 5.539, 17.713], [9.562, 0.495, 19.946], [4.25, 10.546, 17.879], [3.908, 3.482, 14.519], [8.936, 1.879, 15.756], [3.294, 8.64, 15.543], [5.079, 9.324, 12.318], [3.019, 5.047, 15.878], [-0.028, 7.668, 14.295], [8.136, 0.816, 13.221], [5.708, 4.481, 13.285], [2.206, 7.705, 17.27], [9.957, 8.658, 18.868], [9.719, 2.792, 13.506], [7.274, 7.45, 14.772], [2.437, 6.455, 11.25], [1.798, 10.093, 12.806]]}, "notes_on_the_results": {"known_limit": "Where our DFT code holds a lanthanide's 4f shell in the core, it uses pslibrary's PAW files with an added f projector. That projector was set by agreement with VASP, so a repeat in VASP isn't wholly independent. "}, "run_times": ["melt and quench of 2 cells with the learned potential PET-MAD, 64 runs (160 atoms): 2,062 to 4,887 s each on 4 vCPUs (AMD EPYC, Intel Xeon).", "r²SCAN relaxation in our DFT code, 120 runs (160 atoms): 135 to 909 s each on 16 vCPUs (AMD EPYC, Intel Xeon).", "HSE06 single point in our DFT code, 3 runs (160 atoms): 547 to 818 s each on 16 vCPUs (AMD EPYC)."]}